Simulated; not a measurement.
{"formula": "RbNa2UCl6", "space_group": "R3", "property": "magnetic ordering temperature, exchange couplings and magnons", "method": {"name": "r²SCAN+U (U = 1 eV on uranium) fit to collinear orders' energies, with a classical Monte Carlo", "program": "The DFT code and UppASD 6.0.2", "known_error": "Our tests had too few crystals with such spins to give its error."}, "notes": ["These values belong to the calculated collinear order, which may well not be the real one, and another order would have others.", "The couplings are from the energies of collinear orders, with the relaxed crystal held. 10 runs were made, in cells of up to 40 atoms. The k-meshes have 12 to 25 points.", "The remaining notes are on the crystal's structure and ground state.", "The ground state's moments on uranium are the spins alone, without the orbital moments that spin–orbit coupling brings. The real moments on uranium, and their order, may be quite different, or they may vanish.", "In our tests on UO₂, CeO₂ and CeF₃, the gap in r²SCAN+U was about 1 to 3 eV too narrow (against the measured gaps in Chen and Kaltsoyannis, J. Phys. Chem. C 126, 11426, 2022; Lukens et al., Chemical Science, 2023; and Itoh et al., Journal of Luminescence, 2009).", "With spin–orbit coupling a gap in r²SCAN+U is usually too narrow, so it needn't be nearer the real one than the gap without.", "r²SCAN+U can choose the wrong magnetic order, or give one to a crystal that really has none."], "caution": "Some of these results are doubtful; see the notes after them.", "values": {"curie_temperature_K": null}, "structure": {"cell": {"a": 7.285, "c": 19.553}, "sites": [["Rb", "3a", 0, 0, 0], ["Na", "3a", 0, 0, 0.2088], ["Na", "3a", 0, 0, 0.7221], ["U", "3a", 0, 0, 0.5235], ["Cl", "9b", 0.0119, 0.3421, 0.7915], ["Cl", "9b", 0.0949, 0.7422, 0.2853]], "relaxed_in": "r²SCAN+U (U = 1 eV on uranium)", "starting_structure": "a calculated one from the Alexandria database"}, "ground_state": {"method": "r²SCAN+U", "program": "dft", "energy_above_hull_meV_per_atom": 42, "magnetic_order": "ferromagnetic", "kind_of_order_is_decided_in_this_method": false}, "notes_on_the_results": {"notes": ["Because of the f moments of U, none of the figures below is given as a value.", "They are fitted to E = −Σ J e·e over pairs of unit vectors, so a positive J favours parallel spins. There are 2 couplings, out to 7.8 Å, which take in those of longer bonds. The fit misses the energies by 0.00 meV per spin, where those energies span 0.05 meV per spin. The spins are U 3.0 μB, by the orders' net moments. Spin–orbit coupling is left out, and the functional describes the f moments of U badly, so what follows may be far from the truth.", "No coupling reaches 0.01 meV, so its spins are as good as free, and there are no values.", "The remaining notes are on the crystal's structure and ground state.", "The magnetic order is undecided, since the lowest states are too close to rank with confidence. The spins lie 7.3 Å or more apart and hardly couple, so they would be paramagnetic at all but the lowest temperatures.", "The gap depends on the order: in r²SCAN+U and on the same k-points, another state, with opposed spins and no net moment, has a gap that is 0.07 eV wider."]}, "run_times": {"this_property": ["r²SCAN+U single point, 8 runs (spin-polarised): from 34 s (20 atoms, 18 k-points) to 6.9 min (40 atoms, 12 k-points) on 16 vCPUs (Intel Xeon), summing to 17 min.", "r²SCAN+U single point, 2 runs (20 atoms, 25 k-points, spin-polarised): 60 to 89 s each on 4 vCPUs (Intel Xeon).", "Together these used 4.7 vCPU-hours."]}}